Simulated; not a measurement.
{"formula": "Sr4Ag", "space_group": "I4/m", "property": "plasma frequency and Fermi velocity", "method": {"name": "r²SCAN", "program": "The DFT code and BoltzTraP2 26.3.1", "known_error": "In our tests on 28 metals, its plasma frequencies missed the measured ones by 13% in the median and were mostly too high, most of all in the magnets Fe and FeSn, at 1.7 and 2.6 times the measured."}, "notes": ["BoltzTraP2 interpolated the bands from 1076 irreducible k-points. The sums over the Fermi surface are at 300 K, without spin–orbit coupling. The plasma frequency is Drude's, unscreened. All electrons are taken to have one mean free path λ, which isn't calculated. Correlations that make electrons heavier are left out.", "These are the figures of the magnetic order that is given, and can change much with that order."], "caution": "The crystal's structure or ground state is in some doubt; see the notes after the results.", "values": {"plasma_frequency_eV": 2.89, "rms_fermi_velocity_1e5_m_per_s": 4.0, "resistivity_times_mean_free_path_1e-16_ohm_m2": 26.7, "lowest_plasma_frequency_eV": 2.81, "highest_plasma_frequency_eV": 3.04, "resistivity_times_mean_free_path_along_best_axis_1e-16_ohm_m2": 24.0, "resistivity_times_mean_free_path_along_worst_axis_1e-16_ohm_m2": 28.3, "spin_polarisation_of_current_percent": -4}, "structure": {"cell": {"a": 10.484, "c": 4.097}, "sites": [["Sr", "8h", 0.2459, 0.4351, 0], ["Ag", "2a", 0, 0, 0]], "relaxed_in": "r²SCAN", "starting_structure": "a calculated one from the Alexandria database"}, "ground_state": {"method": "r²SCAN", "program": "dft", "energy_above_hull_meV_per_atom": null, "magnetic_order": "ferromagnetic", "kind_of_order_is_decided_in_this_method": false}, "notes_on_the_results": {"notes": ["The plasma frequency is 2.81 eV in the ab plane and 3.04 along c, with a root mean square of 2.89.", "The resistivity times λ is 28.3 × 10⁻¹⁶ Ω m² in the ab plane and 24.0 along c, with a harmonic mean of 26.7.", "The mean plasma frequency is 2.00 eV for the majority spin and 2.09 eV for the minority spin, which add in squares. In these sums the two spins have 0.40 and 0.49 states per eV and atom, with root-mean-square velocities of 4.13 and 3.90 × 10⁵ m/s. With one relaxation time, the current's spin polarisation is 4%, in favour of the minority spin.", "The remaining notes are on the crystal's structure and ground state.", "The magnetic order is undecided, since no order with opposed spins was tried. DFT often gives a metal weak moments that the real one lacks, so this one's may not be real."]}, "run_times": {"this_property": ["r²SCAN single point with band energies, 7 runs (5 atoms, 375 k-points, spin-polarised): from 10 s (bands at 56 k-points) to 57 s (bands at 1,076 k-points) on 16 vCPUs, summing to 3.5 min.", "BoltzTraP2, band interpolation and Boltzmann transport, 4 runs (5 atoms, 11 bands): from 5 s (56 irreducible k-points) to 11 s (1,076 irreducible k-points) on 4 vCPUs (AMD EPYC), summing to 28 s.", "Together these used 58 vCPU-minutes."]}}